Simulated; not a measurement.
{"formula": "Ca2AgGa", "space_group": "Amm2", "property": "relaxed structure and formation energy", "method": {"name": "r²SCAN", "program": "dft", "known_error": "On alloys and other crystals with few anions or none in our tests, it missed measured formation enthalpies by 0.05 eV per atom and volumes by 1.5% on average. Its competing phases and elements may have used any of our builds. Put on one zero, their energies agreed within 0.13 meV per atom in nine of ten, but about one magnetic run in fifty ended in another state."}, "notes": ["A learned potential took the relaxation's first steps, and DFT finished it. No distortion of lower symmetry was looked for, except any that an order of spins or orbitals brings, so the crystal may be unstable against one.", "The hull is built from a list of measured and predicted phases of these elements, in the same method. Most of those were relaxed by a learned potential and then loosely by DFT, which in a few left the potential's cell as it was.", "In our tests the cohesive energies of 22 transition metals missed by 0.4 eV per atom on average, and a compound carries its elements' errors in proportion.", "The states at the Fermi level are averaged over about 0.1 eV.", "A label such as Ca1 counts that element's sites, in the structure's order.", "The formation energy is relative to fcc Ca, fcc Ag and α-Ga.", "Our list of phases has no other structure of this formula, so none was compared.", "The relaxed crystal is itself among the listed phases, one from the Materials Project."], "structure": {"cell": {"a": 4.693, "b": 4.01, "c": 11.213}, "sites": [["Ca", "2a", 0, 0, 0], ["Ca", "2b", 0.5, 0, 0.2892], ["Ag", "2a", 0, 0, 0.7062], ["Ga", "2b", 0.5, 0, 0.5765]], "relaxed_in": "r²SCAN", "before_relaxation": {"source": "a calculated one from the Materials Project", "space_group": "Amm2", "cell": {"a": 4.566, "b": 4.081, "c": 11.566}, "sites": [["Ca", "2a", 0, 0, 0], ["Ca", "2b", 0.5, 0, 0.291], ["Ag", "2a", 0, 0, 0.7106], ["Ga", "2b", 0.5, 0, 0.5759]]}}, "values": {"formation_energy_eV_per_atom": -0.375, "energy_above_hull_meV_per_atom": 46, "cohesive_energy_eV_per_atom": 2.84, "band_gap_eV": 0.0, "states_at_fermi_level_per_eV_per_atom": 0.83, "unenhanced_sommerfeld_coefficient_mJ_per_K2_per_mol_of_atoms": 1.95, "density_g_per_cm3": 4.06, "volume_Å3_per_atom": 26.37, "magnetic_order": "none", "dimensions_of_bonding": 3, "is_polar": true, "nearest_neighbours_Å": {"Ag–Ga": 2.76, "Ca–Ag": 3.06, "Ca–Ga": 3.12}, "neighbours": {"Ca1": "3 Ag (2 at 3.06 and 1 at 3.29 Å), 4 Ga at 3.20 Å and 8 Ca (4 at 3.89, 2 at 4.00 and 2 at 4.01 Å)", "Ca2": "3 Ga (2 at 3.12 and 1 at 3.22 Å), 4 Ag at 3.22 Å and 8 Ca (4 at 3.89, 2 at 4.00 and 2 at 4.01 Å)", "Ag": "2 Ga at 2.76 Å (116° apart) and 7 Ca (2 at 3.06, 4 at 3.22 and 1 at 3.29 Å)", "Ga": "2 Ag at 2.76 Å (116° apart) and 7 Ca (2 at 3.12, 4 at 3.20 and 1 at 3.22 Å)"}, "lowest_mixture_of_other_formulas": [{"formula": "Ca8Ga7", "space_group": "P2_13", "share_of_atoms": 0.469, "formation_energy_eV_per_atom": -0.519, "structure_is_by_analogy": true}, {"formula": "CaAg", "space_group": "Cmcm", "share_of_atoms": 0.438, "formation_energy_eV_per_atom": -0.306, "structure_is_from": "the Materials Project"}, {"formula": "CaAgGa", "space_group": "Imm2", "share_of_atoms": 0.094, "formation_energy_eV_per_atom": -0.464, "structure_is_by_analogy": true}], "energy_above_that_mixture_meV_per_atom": 46}, "notes_on_the_results": {"notes": ["No moments survive from a start with parallel spins."]}, "run_times": {"relaxation_and_ground_state": ["The learned potential PET-MAD, first guess at the structure, which DFT may not use (4 atoms): 16 s on 4 vCPUs (AMD EPYC).", "r²SCAN single point, 3 runs (4 atoms): from 7 s (320 k-points, light settings) to 20 s (96 k-points, spin-polarised) on 4 vCPUs (Intel Xeon), summing to 45 s.", "r²SCAN relaxation, 2 runs (4 atoms): 21 s (420 k-points, 6 steps) and 67 s (1,944 k-points, 7 steps) on 4 vCPUs (Intel Xeon 6975P-C).", "r²SCAN single point with band energies (4 atoms, 420 k-points, bands at 318 k-points): 14 s on 4 vCPUs (AMD EPYC 9R45).", "Together these used 11 vCPU-minutes."]}}